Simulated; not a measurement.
{"material": "amorphous Al₇₄Si₁₈Ba₈ oxynitride with 34% N", "nominal_atomic_percent": {"Al": 31.83, "Ba": 3.44, "N": 19.38, "O": 37.61, "Si": 7.74}, "how_its_cells_were_made": "The learned potential PET-MAD-S 1.6 cooled 6 melts of about 98 atoms (starting temperature 3400 to 4200 K) at 76 to 93 K/ps, with its pressure corrected to DFT's, to 45% of their starting temperature, and then to 300 K in a few ps. VASP, in r²SCAN+rVV10 without spin, then relaxed each glass's atoms and volume at 0 K. Springs kept the hot anions from pairing. So fast a quench leaves more disorder than a real glass has, and the composition may really crystallise or unmix.", "cell": "Number 5 of 6. One cell's values scatter about the glass's.", "atoms_in_the_cell": {"Al": 31, "Ba": 4, "N": 19, "O": 36, "Si": 7}, "structure": {"method": "A learned potential's quench, last relaxed in r²SCAN+rVV10 by our DFT code.", "cubic_cell_side_angstrom": 10.646, "positions_angstrom": {"Al": [[6.98, 4.58, 9.75], [1.36, 0.9, 9.44], [0.57, 2.11, 1.51], [5.74, 1.97, 3.35], [2.02, 3.85, 4.23], [5.27, 10.02, 1.32], [0.8, 7.59, 1.89], [8.51, 9.66, 8.78], [10.55, 2.28, 4.24], [5.03, 4.53, 1.52], [8.83, 4.73, 7.65], [2.74, 3.43, 0.81], [3.22, 8.95, 3.58], [3.33, 6.11, 2.66], [8.12, 1.12, 2.56], [5.73, 1.83, 0.13], [7.91, 2.31, 5.82], [6.62, 7.03, 8.02], [0.67, 5.23, 6.02], [10.34, 10.13, 2.93], [4.11, 10.14, 9.03], [0.26, 3.53, 9.14], [7.37, 4.01, 2.27], [9.64, 5.89, 0.2], [4.34, 8.54, 6.65], [9.4, 7.63, 6.85], [0.61, 2.72, 6.58], [2.25, 10.29, 1.17], [2.83, 1.39, 3.83], [8.64, 2.78, 10.44], [5.92, 7.75, 2.4]], "Ba": [[3.88, 2.63, 7.44], [6.23, 5.48, 4.99], [1.31, 9.85, 6.73], [2.63, 6.46, 9.43]], "N": [[8.97, 4.5, 9.62], [10.57, 4.31, 7.45], [5.54, 0.59, 9.39], [1.56, 1.91, 5.07], [0.15, 4.26, 4.29], [7.09, 8.46, 8.98], [2.11, 2.81, 2.51], [8.94, 9.4, 10.59], [6.97, 2.69, 9.59], [6.15, 0.93, 1.77], [5.71, 3.7, 2.98], [4.57, 1.28, 4.59], [0.33, 7.0, 6.03], [8.93, 8.39, 5.27], [10.11, 1.31, 2.74], [0.33, 7.23, 0.09], [10.4, 6.87, 3.19], [6.47, 1.54, 6.75], [0.62, 9.42, 1.5]], "O": [[8.2, 2.64, 1.5], [8.3, 0.7, 8.49], [5.07, 6.29, 2.38], [7.48, 1.9, 4.08], [3.76, 9.86, 0.31], [4.44, 3.05, 0.41], [5.98, 5.56, 8.77], [9.68, 2.0, 5.78], [1.84, 1.23, 0.49], [8.35, 4.96, 3.34], [2.85, 0.63, 8.58], [10.22, 4.82, 1.53], [3.29, 8.56, 5.25], [7.03, 7.76, 3.67], [3.58, 8.57, 8.28], [8.15, 6.8, 0.43], [9.8, 8.92, 7.89], [4.68, 10.27, 6.8], [3.07, 5.21, 4.05], [1.79, 3.87, 9.98], [2.65, 10.52, 2.91], [10.33, 2.3, 10.52], [3.3, 5.13, 1.17], [0.85, 9.87, 9.61], [5.59, 7.36, 6.65], [6.62, 10.02, 5.03], [8.26, 6.4, 7.41], [6.63, 4.75, 0.79], [0.73, 1.98, 8.19], [2.09, 4.14, 6.16], [8.49, 9.99, 3.14], [2.5, 7.64, 2.51], [0.53, 9.21, 4.2], [6.4, 8.64, 0.95], [7.81, 3.92, 6.5], [4.78, 9.04, 2.76]], "Si": [[7.74, 9.06, 4.34], [5.58, 0.45, 5.73], [6.79, 1.31, 8.46], [10.56, 8.96, 10.61], [9.95, 5.22, 3.12], [7.66, 8.25, 10.56], [10.4, 7.79, 4.62]]}}, "density": {"method": "The volume that VASP's r²SCAN+rVV10 gave after the learned potential's quench.", "known_error": "It was 4% from the measured density (root mean square) in 45 oxide glasses and dense films.", "g_per_cm3": 3.34}, "thermal_conductivity": {"method": "Calculated by the harmonic theory of Allen and Feldman, in r²SCAN+rVV10 without spin, by our plane-wave PAW DFT code. That relaxed the cell's atoms again at its volume, to 0.003 eV/Å, and found its force constants by perturbation theory, at 500 eV and Γ. They were interpolated to 4×4×4 wavevectors, with the long-ranged forces of the Born charges. A mode's diffusivity sums its couplings to the others by the heat flux, and we gave that sum's delta function a Gaussian's standard deviation of 1.6 meV, which is four spacings of the lower half of the modes. The modes have Bose–Einstein statistics, and the structure is frozen at every temperature. Anharmonicity, the long free paths of sound waves, any electrons' heat and a film's interfaces are left out.", "known_error": "It usually reads low, and it failed its check on films. For about 55 bulk oxide glasses at room temperature, it gave a median 0.8 of the measured value, and 0.65 to 1.1 for eight in ten. About a quarter of those were measured as diffusivities, which we multiplied by our own heat capacities. For 19 oxide and nitride films the median was 0.8 too, but that range was 0.5 to 1.6, and it predicted the changes between one laboratory's films no better than assuming none. In–Zn and In–Ga–Zn oxides read 0.45 to 0.75, and no oxide of Hf or Zr could be checked. Other temperatures are nearly unchecked, and the cold values can be much lower still, as Si₃N₄'s was at 100 K.", "at_300_k_w_per_m_k": 1.11, "along_x_y_and_z_at_300_k_w_per_m_k": [1.02, 1.09, 1.22], "by_temperature_w_per_m_k": {"100 K": 0.448, "150 K": 0.69, "200 K": 0.873, "250 K": 1.01, "300 K": 1.11, "400 K": 1.24, "500 K": 1.32, "600 K": 1.36}}, "dielectric_response": {"method": "Perturbation theory in r²SCAN+rVV10 by our DFT code, on a shifted 2×2×2 mesh, with the ions' part from the harmonic modes at Γ. One soft mode can dominate that part in a cell.", "known_error": "These weren't themselves checked against measurements. In 356 oxide cells both constants were a median 2% above those of a method in VASP, whose static constant erred by about 25% against measured oxides. That one was 1.6 to 1.8 times too high for five of nine films with much La or Zr, and only 0.4 to 0.6 of the four highest measured constants, those of Nb₂O₅, SrTa₂O₆, LaLuO₃ and a bismuth borate.", "electronic_dielectric_constant": 3.24, "static_dielectric_constant": 10.1, "mean_born_charges_e": {"Al": 2.62, "Ba": 2.72, "N": -2.26, "O": -1.97, "Si": 3.07}}, "run_times": ["r²SCAN+rVV10 relaxation, perturbation theory with a field and Allen–Feldman sums in our DFT code (97 atoms): 353 s on 16 vCPUs (AMD EPYC)."]}